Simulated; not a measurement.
{"formula": "Ca2AlSbO6", "space_group": "P2_1/c", "property": "spin–orbit splittings at the band edges", "method": {"name": "r²SCAN with spin–orbit coupling", "program": "dft", "known_error": "In our tests on 11 semiconductors with no atom heavier than tellurium, r²SCAN's split-off energies were typically 5% under the measured ones (in Carrier and Wei, arXiv:cond-mat/0403409), while its gaps are usually too narrow, and its spin splittings have had only one test against measurement (Sakano et al., arXiv:1205.3005)."}, "notes": ["The bands, and so the gap, were made self-consistent with spin–orbit coupling, with no atom moved.", "The crystal has an inversion, which with time reversal keeps every level twofold, so no band's spins are split.", "Coordinates of k are in the reciprocal axes of the conventional cell.", "The remaining notes are on the crystal's structure and ground state.", "The gap in r²SCAN is typically 20 to 30% too narrow, by our tests."], "structure": {"cell": {"a": 5.354, "b": 5.417, "c": 9.285, "beta": 125.07}, "sites": [["Ca", "4e", 0.2407, 0.0394, 0.7493], ["Al", "2a", 0, 0, 0], ["Sb", "2d", 0.5, 0, 0.5], ["O", "4e", 0.1662, 0.2148, 0.4601], ["O", "4e", 0.2464, 0.7075, 0.4603], ["O", "4e", 0.322, 0.0185, 0.2457]], "relaxed_in": "r²SCAN", "starting_structure": "a calculated one from the Alexandria database"}, "values": {"r²SCAN_gap_without_the_coupling_eV": 4.13, "r²SCAN_gap_with_the_coupling_eV": 4.13, "valence_top_at": "zone-boundary point k = (0.5, 0.5, −0.5)", "conduction_bottom_at": "Γ", "valence_spin_splitting_meV": 0, "valence_spin_splitting_coefficient_α_eV_Å": 0, "conduction_spin_splitting_meV": 0, "conduction_spin_splitting_coefficient_α_eV_Å": 0}, "ground_state": {"method": "r²SCAN", "program": "dft", "energy_above_hull_meV_per_atom": 0, "magnetic_order": "none"}, "notes_on_the_results": {"notes": ["Without the coupling, neither edge is a threefold level that lies clear of the other bands, so no split-off energy is given."]}, "run_times": {"this_property": ["r²SCAN+SOC single point with band energies (20 atoms, 36 k-points, with a search for the band edges over many further k-points): 14 s on 16 vCPUs (AMD EPYC)."]}}